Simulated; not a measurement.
{"formula": "Mg3HfIn4", "space_group": "I4/mmm", "property": "orbital make-up of the electronic states", "method": {"name": "r²SCAN, with Löwdin's projections of the states", "program": "our DFT code", "known_error": "In our tests on 61 crystals, our DFT code and VASP agreed within 0.05 eV on a centre and 1 point on a share nine times in ten, but another choice of orbitals often changes a share by 10 to 60% of itself, and typically moves a centre by 0.1 eV, or by 0.3 for an early metal's d and 0.7 for a metal's p."}, "notes": ["Our DFT code projects the states on free atoms' orbitals, made orthogonal by Löwdin's method, and our own script averages over energy, so counts and shares are approximate.", "A shell's centre is the mean energy of the middle 80% of its filled states, over all its element's atoms, and its marks are the means around their 10% and 90% points. Its count includes its share of the bonds, so a formally empty shell has one too.", "Energies are from the Fermi level, and states are counted down to −17 eV. A shell may have gaps between its marks, so its centre is a mean and needn't be a level. Weight in a distant band can pull a mark far out, and the centre too.", "Densities of states are of both spins, and are converged to about 5%, except beside narrow peaks and in dips. Those at the Fermi level are averaged over about 0.1 eV, so beside a steep edge they take in its tail.", "The rest of the states lies in shells that aren't named, such as most elements' outer s, or in no orbital, as between the atoms. Most metals' empty p shells aren't projected on, so their neighbours' counts and shares take in part of that weight.", "These states are calculated without spin–orbit coupling, which would split Hf 5d and In 5p."], "values": {"filled_shells": {"Hf 5d": {"electrons_per_atom": 3.3, "centre_eV": -2.05, "lower_mark_eV": -5.4, "upper_mark_eV": -0.3}, "In 5s": {"electrons_per_atom": 1.3, "centre_eV": -5.89, "lower_mark_eV": -8.7, "upper_mark_eV": -1.9}, "In 5p": {"electrons_per_atom": 2.7, "centre_eV": -3.19, "lower_mark_eV": -7.0, "upper_mark_eV": -0.7}}, "states_at_the_fermi_level_per_eV_per_atom": 0.4, "mean_states_per_eV_per_atom_in_ranges_from_the_fermi_level": {"−1.5 to 0 eV": 0.39, "−0.3 to 0 eV": 0.4, "0 to 0.3 eV": 0.38, "0 to 1.5 eV": 0.53}, "shares_at_the_fermi_level_percent": {"In 5p": 44, "Hf 5d": 29, "In 5s": 10, "the rest": 17}, "states_at_the_fermi_level_per_eV_per_atom_of_its_element": {"Hf 5d": 0.93, "In 5s": 0.078, "In 5p": 0.35}}, "structure": {"cell": {"a": 4.486, "c": 17.437}, "sites": [["Mg", "2a", 0, 0, 0], ["Mg", "4e", 0, 0, 0.2525], ["Hf", "2b", 0, 0, 0.5], ["In", "8g", 0, 0.5, 0.1233]], "relaxed_in": "r²SCAN", "starting_structure": "a calculated one from the Alexandria database"}, "ground_state": {"method": "r²SCAN", "program": "our DFT code", "energy_above_hull_meV_per_atom": 55, "magnetic_order": "none"}, "notes_on_the_results": {"notes": ["Within 1.5 eV of the Fermi level the density of states, per eV and atom and averaged over about 0.1 eV, is highest (0.70) at the upper end of that range. Within 1.5 eV of the Fermi level it is lowest (0.28) at −0.80 eV.", "The remaining notes are on the crystal's structure and ground state.", "The crystal's relaxation began in space group C2/m with 8 atoms in the primitive cell, and ended within 0.03 Å of the higher symmetry of space group I4/mmm."]}, "run_times": {"this_property": ["Our DFT code, r²SCAN single point with density of states (8 atoms, 256 k-points, 1,800-point k-mesh for the density of states): 31 s on 16 vCPUs (AMD EPYC)."]}}